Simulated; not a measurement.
{"formula": "RuSb2", "space_group": "Pnnm", "property": "vacancy", "of": {"defect": "Sb vacancy", "charge": 0}, "method": {"name": "r²SCAN supercell, relaxed in a fixed cell", "program": "dft", "known_error": "In 25 pure metals the vacancy's energy was 0.3 eV from the measured one on average and up to 1.1 eV off, and five vacancies other than O's in compounds with a gap were 0.2 to 1.1 eV too low; no alloy or metallic compound was checked, and of magnetic compounds only two oxides, whose O vacancies were 0.3 and 0.9 eV too high."}, "notes": ["It is in a supercell of 72 atoms that repeats every 12.0 Å.", "In the compound the chemical potential of Sb is at most its element's, and wherever it is lower, the vacancy costs less by as much.", "Only the neutral defect was calculated, though in a crystal with a gap a charged one may cost less.", "The values leave out spin–orbit coupling."], "caution": "The crystal's structure or ground state is in some doubt; see the notes after the results.", "structure": {"cell": {"a": 5.979, "b": 6.714, "c": 3.214}, "sites": [["Ru", "2a", 0, 0, 0], ["Sb", "4g", 0.1825, 0.3588, 0]], "relaxed_in": "r²SCAN", "starting_structure": "a measured one from the Crystallography Open Database"}, "values": {"formation_energy_with_its_atom_put_in_its_element_eV": 3.4, "the_same_with_no_atom_moved_eV": 3.94, "element_as": "rhombohedral Sb (space group R-3m)", "change_of_net_moment_muB": 1.0}, "ground_state": {"method": "r²SCAN", "program": "dft", "energy_above_hull_meV_per_atom": 0, "magnetic_order": "none"}, "notes_on_the_results": {"notes": ["Relaxing moves the nearest atoms: 3 Ru by 0.14 Å outwards on average; 1 Sb by 0.29 Å outwards.", "The crystal's gap in r²SCAN is 0.15 eV, and the vacancy leaves 1.0 empty states in it, about 0.1 eV above the valence band (from −0.4 to 0.1 eV in this cell). Its filled levels lie in the valence band or near it, so any electrons that it frees lie that low, which doesn't rule out a deep donor.", "A learned potential (PET-OMat) gave DFT its first guess, and found no other low minimum by pushing the atoms around this vacancy.", "The remaining notes are on the crystal's structure and ground state.", "In r²SCAN, a gap as narrow as this crystal's is often half the real one, or less."]}, "run_times": {"this_property": ["The learned potential PET-OMat, relaxations of a supercell with a vacancy (71 atoms, 1 defect position): 30 s on 16 vCPUs (Intel Xeon).", "r²SCAN relaxation in a fixed cell, 3 runs (8 k-points): from 47 s (72 atoms, 4 steps) to 98 s (71 atoms, spin-polarised, 4 steps) on 16 vCPUs (AMD EPYC), summing to 3.4 min.", "r²SCAN single point, 4 runs (71 atoms, spin-polarised): from 61 s (8 k-points) to 3.2 min (32 k-points) on 16 vCPUs (AMD EPYC), summing to 6.9 min.", "r²SCAN single point, 2 runs (6 atoms): 7 s (96 k-points) and 12 s (384 k-points) on 4 vCPUs (AMD EPYC).", "Together these used 2.9 vCPU-hours.", "Its runs, timed or not, include those on the perfect crystal, but not any shared ones behind its element's energy."]}}